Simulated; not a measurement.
{"formula": "Cs5P5Se12", "space_group": "P-4", "property": "an insulator's band gap by Slater's half-occupation idea, a semilocal stand-in for GW", "method": {"name": "the DFT-1/2 method, starting from the crystal as relaxed in r²SCAN+rVV10", "program": "VASP 6.6.1; Quantum ESPRESSO 7.5 for the free atoms' tabulated potentials", "run_in": "PBEsol-1/2", "in_general": "Ferreira, Marques and Teles's method (2008) adds to PBEsol the change in an atom's potential on losing half an electron, cut off to give the widest gap. It is self-consistent, without spin–orbit coupling. Against Tran and Blaha's measured gaps (2017), ours average 0.3 eV too wide for 32 semiconductors (at worst 1.0), and too narrow for five wide-gap oxides (0.5), seven wide-gap halides (1.0), and copper(I) oxide and halides (0.9). Quantum ESPRESSO's atomic code gives that change in the potential, and VASP the levels. Our own scripts trim the change, add it to the PAW data, choose the shells and radii, and find the band edges.", "caveats": ["Its base functional and its rule for d shells were kept here partly because the alternatives overshot measured gaps further, and this crystal may have been among those compared."]}, "caution": "Some of these results are doubtful; see the notes after them.", "values": {"band_gap_in_PBEsol-1/2_in_eV": 2.09, "excess_of_the_least_direct_gap_over_the_band_gap_in_PBEsol-1/2_in_eV": 0.09}, "structure": {"cell": {"a": 13.877, "c": 7.524}, "sites": [["Cs", "2e", 0, 0, 0.2478], ["Cs", "4h", 0.0334, 0.3239, 0.2541], ["Cs", "4h", 0.3141, 0.3455, 0.7299], ["P", "2g", 0, 0.5, 0.7555], ["P", "4h", 0.1132, 0.7444, 0.7469], ["P", "4h", 0.2016, 0.6066, 0.7328], ["Se", "4h", 0.0352, 0.314, 0.7487], ["Se", "4h", 0.1301, 0.5209, 0.9577], ["Se", "4h", 0.1487, 0.8231, 0.5071], ["Se", "4h", 0.151, 0.816, 0.9925], ["Se", "4h", 0.1629, 0.5335, 0.4888], ["Se", "4h", 0.3508, 0.6292, 0.782]], "relaxed_in": "r²SCAN+rVV10", "starting_structure": "a measured one from the Crystallography Open Database"}, "notes_on_the_results": {"notes": ["Band gap in PBEsol-1/2, by VASP, on the structure that r²SCAN+rVV10 gave: 2.09 eV, indirect, from Γ to M. The least direct gap is 2.17 eV, at Γ.", "In plain PBEsol, the valence top's projection on the atoms' orbitals is 89% Se p. Half an electron was taken from Se 4p.", "The radius was scanned on a coarser k-mesh, where plain PBEsol gives a gap of 1.38 eV. With Se 4p's potential cut off at 1.66, 1.94 and 2.27 Å, the gap is 2.03, 2.07 and 1.84 eV, so 1.83 Å was taken, at the peak of a curve through those.", "With the correction, the projection is 80% Se p and 12% P s at the valence top, and 43% Se p, 30% P s and 12% P p at the conduction bottom. Both edges have much Se p in them. The correction lowers all of a shell's orbitals alike, so the method is unreliable for such a gap.", "Band gap in r²SCAN+rVV10 itself, by our DFT code in the ground state: 1.72 eV, indirect, from Γ to M."], "on_the_method": {"caveats": ["With the correction, the projection is 80% Se p and 12% P s at the valence top, and 43% Se p, 30% P s and 12% P p at the conduction bottom. Both edges have much Se p in them. The correction lowers all of a shell's orbitals alike, so the method is unreliable for such a gap."]}}, "run_times": {"this_calculation": ["VASP, PBEsol-1/2 ground state and band-edge search, with the coarser runs that choose the correction (44 atoms, 8 k-points): 2.7 h on 60 vCPUs (AMD EPYC)."]}}